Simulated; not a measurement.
{"formula": "LaY3", "space_group": "Cmmm", "property": "plasma frequency and Fermi velocity", "method": {"name": "r²SCAN", "program": "The DFT code and BoltzTraP2 26.3.1", "known_error": "In our tests on 28 metals, its plasma frequencies missed the measured ones by 13% in the median and were mostly too high, most of all in the magnets Fe and FeSn, at 1.7 and 2.6 times the measured."}, "notes": ["BoltzTraP2 interpolated the bands from 910 irreducible k-points. The sums over the Fermi surface are at 300 K, without spin–orbit coupling. The plasma frequency is Drude's, unscreened. All electrons are taken to have one mean free path λ, which isn't calculated. Correlations that make electrons heavier are left out.", "These are the figures of the magnetic order that is given, and can change much with that order."], "caution": "The crystal's structure or ground state is in some doubt; see the notes after the results.", "values": {"plasma_frequency_eV": 2.9, "rms_fermi_velocity_1e5_m_per_s": 2.92, "resistivity_times_mean_free_path_1e-16_ohm_m2": 18.1, "lowest_plasma_frequency_eV": 2.7, "highest_plasma_frequency_eV": 3.25, "resistivity_times_mean_free_path_along_best_axis_1e-16_ohm_m2": 15.2, "resistivity_times_mean_free_path_along_worst_axis_1e-16_ohm_m2": 20.5}, "structure": {"cell": {"a": 7.349, "b": 10.149, "c": 3.693}, "sites": [["La", "2a", 0, 0, 0], ["Y", "2b", 0.5, 0, 0], ["Y", "4f", 0.25, 0.25, 0.5]], "relaxed_in": "r²SCAN", "starting_structure": "a calculated one from the Alexandria database"}, "ground_state": {"method": "r²SCAN", "program": "dft", "energy_above_hull_meV_per_atom": 59, "magnetic_order": "antiferromagnetic"}, "notes_on_the_results": {"notes": ["The plasma frequency is 3.25 eV along c, 2.71 along b and 2.70 along a, with a root mean square of 2.90. On their own k-mesh, these sums have 1.30 states per eV and atom at the Fermi level.", "The resistivity times λ is 15.2 × 10⁻¹⁶ Ω m² along c, 19.5 along b and 20.5 along a, with a harmonic mean of 18.1.", "The remaining notes are on the crystal's structure and ground state.", "Another structure of this formula, one built by analogy with a form of LaTb₃, in space group P6_3/mmc, lies 34 meV per atom below the crystal.", "Only some starts reach its moments, and DFT often gives such a metal moments that the real one lacks, so this one's may not be real."]}, "run_times": {"this_property": ["r²SCAN single point with band energies, 7 runs (8 atoms, 864 k-points, spin-polarised): from 80 s (bands at 60 k-points) to 2.6 min (bands at 320 k-points) on 16 vCPUs, summing to 12 min.", "BoltzTraP2, band interpolation and Boltzmann transport, 4 runs (8 atoms, 20 bands): from 4 s (60 irreducible k-points) to 10 s (910 irreducible k-points) on 4 vCPUs (AMD EPYC), summing to 22 s.", "Together these used 3.1 vCPU-hours."]}}